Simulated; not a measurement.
{"formula": "K2ZnSiO4", "space_group": "Pca2_1", "property": "effective masses", "method": {"name": "r²SCAN without spin–orbit coupling or phonons, as the bare bands' conductivity masses, averaged over each edge's carriers at 300 K", "program": "The DFT code and BoltzTraP2 26.3.1", "known_error": "We have no test on bands as narrow as its holes', whose masses depend strongly on the functional, and whose real carriers often hop as small polarons, while in our tests the electrons' masses of 12 semiconductors were 8% off HSE06's."}, "notes": ["A carrier's mass is the harmonic mean over directions.", "The distance to the next band is the least at one k-point, among the states within 0.1 eV of the edge.", "A density-of-states mass gives the effective density of states at 300 K, and can lie under the conductivity mass where a band isn't parabolic.", "Coordinates of k are in the reciprocal axes of the conventional cell.", "The remaining notes are on the crystal's structure and ground state.", "The gap in r²SCAN is typically 20 to 30% too narrow, by our tests."], "values": {"electron_mass_mₑ": 0.45, "electron_masses_by_direction_mₑ": {"along a": 0.45, "along b": 0.45, "along c": 0.46}, "electron_density_of_states_mass_mₑ": 0.45, "effective_density_of_conduction_states_at_300_K_per_cm3": 7.5e+18, "conduction_bottom_at": "Γ", "distance_to_the_next_conduction_band_eV": 0.6, "hole_mass_mₑ": 20, "hole_masses_by_direction_mₑ": {"along c": 13, "along b": 20, "along a": 45}, "hole_density_of_states_mass_mₑ": 15, "effective_density_of_valence_states_at_300_K_per_cm3": 1.4e+21, "valence_top_at": "zone-boundary point k = (0, 0.5, 0)", "distance_to_the_next_valence_band_eV": 0.0}, "structure": {"cell": {"a": 10.862, "b": 5.408, "c": 15.617}, "sites": [["K", "4a", 0.017, 0.0055, 0], ["K", "4a", 0.0153, 0.5059, 0.3761], ["K", "4a", 0.2345, 0.5548, 0.7524], ["K", "4a", 0.239, 0.0517, 0.6209], ["Zn", "4a", 0.0085, 0.5089, 0.1264], ["Zn", "4a", 0.2413, 0.0374, 0.8741], ["Si", "4a", 0.0072, 0.0107, 0.2491], ["Si", "4a", 0.2349, 0.533, 0.5026], ["O", "4a", 0.0127, 0.2824, 0.727], ["O", "4a", 0.0253, 0.8293, 0.6628], ["O", "4a", 0.0835, 0.9159, 0.829], ["O", "4a", 0.1051, 0.4071, 0.5341], ["O", "4a", 0.1497, 0.0732, 0.2766], ["O", "4a", 0.1756, 0.5666, 0.0859], ["O", "4a", 0.2042, 0.8036, 0.4609], ["O", "4a", 0.2036, 0.3516, 0.9304]], "relaxed_in": "r²SCAN", "starting_structure": "a calculated one from the Materials Project"}, "ground_state": {"method": "r²SCAN", "program": "dft", "energy_above_hull_meV_per_atom": 0, "magnetic_order": "none"}, "run_times": {"this_property": ["r²SCAN single point with band energies, 7 runs (64 atoms, 12 k-points): from 15 s (bands at 1 k-point) to 6.4 min (bands at 320 k-points) on 16 vCPUs (AMD EPYC), summing to 20 min.", "BoltzTraP2, band interpolation and Boltzmann transport (64 atoms, 22 bands, 331 irreducible k-points): 9 s on 4 vCPUs (AMD EPYC).", "Together these used 5.4 vCPU-hours."]}}